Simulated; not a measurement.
{"what": "the F 1s, Si 2p and O 1s XPS lines at a defect", "defect": "a vacancy of O", "passivant": "2 F", "place": "1.8 Å into the amorphous SiO₂ from interface 2, amorphous InGaZnO₄ over amorphous SiO₂", "stack": "amorphous SiO₂ on amorphous InGaZnO₄ (model 2)", "series": ["XPS lines: the passivants of one O vacancy (at O100, a vacancy of O) in a stack of amorphous SiO₂ on amorphous InGaZnO₄ (model 2), by the passivant", "XPS lines: 2 F at the O vacancy of amorphous SiO₂ in a stack of amorphous SiO₂ on amorphous InGaZnO₄ (model 2), by its depth at interface 2, amorphous InGaZnO₄ over amorphous SiO₂"], "model": "The clean cell has 245 atoms and is 11.0 × 11.0 Å in the plane. It repeats 14 Å of amorphous InGaZnO₄ and 13 Å of amorphous SiO₂, with no vacuum. The periodic stack has 14 Å of amorphous InGaZnO₄ and 13 Å of amorphous SiO₂, with two abrupt interfaces and no hydrogen. Both glasses were melted and quenched together, with walls to keep their cations from mixing, on the learned potential NEP89, and then annealed on the learned potential PET-MAD, while a restraint kept the layers from polarising along the normal. This one was chosen from 8 that r²SCAN relaxed, by their energies, gaps, built-in fields and odd coordinations. r²SCAN aged it by keeping whichever of 280 local disturbances lowered it, and relaxed its atoms and its period at a fixed area. It is one model of many possible local structures.", "method": "XPS binding energies by ΔSCF in VASP 6.6.1, with plane waves to 420 eV and PAW potentials, in the screened hybrid HSE06, the meta-GGA r²SCAN and the GGA PBEsol, each self-consistent. A binding energy is the total energy with one core electron taken from one atom, less the ground state's, with the atoms held. The valence electrons relax about the hole. The hole is spherical and has no spin, and the other core electrons are frozen, so there are no multiplets, spin–orbit splittings, satellites or widths. The structures were relaxed beforehand in our DFT code's HSE06. The runs have the one k-point (¼, ¼, ¼). The electron leaves the cell, and the hole's periodic images are removed by this study's own solution of Komsa and Pasquarello's model, with the layers' calculated optical permittivities. That leaves a lone hole at its nearest interface, with the thick layer on each side going on for ever, and with any layer of under 8.5 Å between them as it is. No layer has free carriers. The defect has the lowest form that a search found near its site, from starts that were built by rule or proposed by learned potentials. It's named as it was built, and its bonds show what it became. Only a few of the added and near atoms have a hole. Most near ones were picked for a bond to an added atom or for the largest change of their potential in our DFT code, so they aren't typical. Each charge has the spin that a search for lower electronic states found in our DFT code, and keeps it with the hole. Of the charges that stayed at the defect, those given are up to three that HSE06 has lowest as the Fermi level crosses the upper half of the gap of amorphous InGaZnO₄, with the one at its top, and the neutral one of a bare O vacancy. None under −4 was tried, and those over +4 only for some impurities and added protons. The defect's own images are removed by that model too, with static permittivities, and its cell is lined up with the clean stack at the far atoms. The PAW files are F, Ga_d, In_d, O, Si_GW and Zn. VASP's warning from BRMIX comes once, as a charged cell's run starts from neutral atoms' densities, and is harmless there. Where mixing didn't settle, a run went on by direct minimisation, and any error from FEXCP is that first try's.", "known_errors": "Against measurements, this study's HSE06 values (r²SCAN's at metals) were off on average by 0.32 eV (28.4%) in 55 shifts of atoms at interfaces or defects (with the right sign in 50 of the 51 of 0.3 eV or more), 0.33 eV (12.1%) in 16 shifts between layers (with the right sign in 16 of the 16 of 0.3 eV or more) and 0.42 eV (42% of a typical shift of 1 eV) in 38 lines counted from another element's or from a metal's Fermi level. Our marks are 25% with nine right signs in ten for each of the first two groups, and 0.5 eV for the third. By those, the first misses. Without GeO₂'s values, whose miss led us to change Ge's PAW file, the first group was 0.29 eV (26.6%) off, and the first misses. 49 more measured values have no calculated one. A measured peak's assignment to a bonding is itself often inferred, and some were measured on another shell, as Ga's and Ge's 3d. Of the shifts in the first two groups, Si's 36 were 0.20 eV (10.8%) off; O's 12 were 0.50 eV (32.1%) off. As a test of the frozen core, HSE06's shifts between gas molecules were set against all-electron ΔSCF in PySCF: F 1s was, on average over 9 shifts, 0.05 eV (3%) off, mostly too large; Si 2p was, on average over 5 shifts, 0.26 eV (12%) too large; O 1s was, on average over 15 shifts, 0.02 eV (1%) off. In r²SCAN, a cell of twice the area moved six shifts in three clean stacks by up to 0.04 eV (4% of a shift of 1 eV), and a 4 × 4 mesh of k-points by up to 0.01. A shift between two layers includes this model's interface dipole. Its error can only be judged from the band offsets, which have the functional's own error too. In our DFT code's HSE06 its barrier for holes from amorphous InGaZnO₄ into amorphous SiO₂, as a mean over its interfaces, is 0.48 eV (30%) under one laboratory's measurement. Over this study's defects the size checks average 0.02, 0.03 and 0.07 eV at charges 0, ±1 and ±2 (about 9, 3 and 6% of the initial-state changes), though far-reaching forms have none. At ±3 and ±4, where few have one, the correction for the defect's images averages 0.4 eV (25%). No higher charge has one, so those are the least sure. ", "conventions": "A shift is positive where the binding energy is higher, and counts from a layer's mean line in the clean stack: Si 2p from that of the amorphous SiO₂ and O 1s from that of the amorphous InGaZnO₄. A mean line is that of the layer's regular inner atoms, with their mean initial state and the mean screening of up to three of them. A shift's initial-state part is that of the core's Kohn–Sham level in the ground state, and its final-state part is the rest, which comes from how the hole is screened. Each binding energy is calculated as a difference from the same line in a gas, and put on an absolute scale by the measured F 1s at 694.23 eV in HF (as given in Huang, J. Chem. Theory Comput., 20, 7990, 2024), Si 2p at 107.3 eV in SiH₄ (as given in Ozaki, arXiv:1607.05544, 2016) and O 1s at 539.9 eV in H₂O (as given in Huang, J. Chem. Theory Comput., 20, 7990, 2024). A shift uses no measured value. The valence edge of amorphous InGaZnO₄ is its bulk's, at the layer's middle in the clean stack, in each functional's own bands, and a crystal's includes spin–orbit coupling. Its distance from this cell's last filled level is our DFT code's, with r²SCAN's for PBEsol. A measurement from the Fermi level is higher by that level's height over the edge. An IAO charge is an atom's charge in our DFT code's intrinsic atomic orbitals, in HSE06, without the hole. Atoms keep their numbers in the clean stack. A depth counts from the plane that divides two layers, which an interface's own atoms can lie on either side of. Interface 1 is amorphous InGaZnO₄ under amorphous SiO₂. Interface 2 is amorphous InGaZnO₄ over amorphous SiO₂. Added atoms follow the last. A change is an atom's binding energy with the defect, less its own in the clean stack. Places in Å count from the defect's centre, with z across the layers.", "mean_lines_of_the_clean_stack": [{"line": "O 1s", "layer": "amorphous InGaZnO₄", "inner_atoms": 46, "of_which_a_hole_counts_in_the_mean": 3, "shift_eV": "the zero", "O 1s binding energy from the valence edge of amorphous InGaZnO₄, eV": {"HSE06": 527.93, "r²SCAN": 528.75, "PBEsol": 529.07}, "standard_deviation_of_their_initial_state_shifts_in_PBEsol_eV": 0.33, "slope_of_the_layer's_initial_state_shifts_along_z_in_PBEsol_eV_per_nm": -0.07, "part of the line that is screening by the other layers, in the continuum model, eV": 0.04}, {"line": "Si 2p", "layer": "amorphous SiO₂", "inner_atoms": 18, "of_which_a_hole_counts_in_the_mean": 3, "shift_eV": "the zero", "Si 2p binding energy from the valence edge of amorphous InGaZnO₄, eV": {"HSE06": 100.71, "r²SCAN": 101.47, "PBEsol": 101.47}, "standard_deviation_of_their_initial_state_shifts_in_PBEsol_eV": 0.28, "slope_of_the_layer's_initial_state_shifts_along_z_in_PBEsol_eV_per_nm": -0.48, "part of the line that is screening by the other layers, in the continuum model, eV": -0.09}, {"line": "O 1s", "layer": "amorphous SiO₂", "inner_atoms": 34, "of_which_a_hole_counts_in_the_mean": 3, "shift_eV": {"HSE06": 1.82, "r²SCAN": 1.83, "PBEsol": 1.73}, "O 1s binding energy from the valence edge of amorphous InGaZnO₄, eV": {"HSE06": 529.75, "r²SCAN": 530.58, "PBEsol": 530.8}, "standard_deviation_of_their_initial_state_shifts_in_PBEsol_eV": 0.21, "slope_of_the_layer's_initial_state_shifts_along_z_in_PBEsol_eV_per_nm": -0.48, "part of the line that is screening by the other layers, in the continuum model, eV": -0.09}], "the_same_atoms_in_the_clean_stack": [{"atom": "Si162", "place": "3.2 Å into the amorphous SiO₂ from interface 2", "bonds_angstrom": {"O100": 1.587, "O114": 1.612, "O196": 1.626, "O216": 1.627}, "iao_charge": 1.8, "Si 2p shift, eV": {"HSE06": -1.11, "r²SCAN": -1.1, "PBEsol": -1.06}, "parts_of_PBEsol's_shift_eV": {"initial_state": -0.89, "final_state": -0.17}}, {"atom": "O124", "place": "0.7 Å into the amorphous SiO₂ from interface 2", "bonds_angstrom": {"Si159": 1.639, "Zn43": 1.967, "In31": 2.153}, "bond_angles_degrees": [105, 122, 128], "iao_charge": -1.0, "O 1s shift, eV": {"HSE06": 1.07, "r²SCAN": 1.06, "PBEsol": 0.96}, "parts_of_PBEsol's_shift_eV": {"initial_state": 0.19, "final_state": 0.77}}], "with_the_defect": [{"charge": "0", "net_spin_moment_mu_B": 0, "Fermi levels at which our DFT code's HSE06 has it lowest of the charges that stayed at the defect, in eV over the valence edge of amorphous InGaZnO₄ where that layer comes nearest, in a gap of 2.62 eV": [0.0, 2.62], "place": "1.8 Å into the amorphous SiO₂ from interface 2", "new_bonds_angstrom": {"In31–O227": 2.3, "In31–F247": 2.19, "Si159–F247": 1.92, "Si162–F246": 1.61}, "atoms_with_a_hole": [{"atom": "F246", "which": "added", "place": "2.1 Å into the amorphous SiO₂ from interface 2", "bonds_angstrom": {"Si162": 1.614}, "iao_charge": -0.53, "F 1s binding energy from the valence edge of amorphous InGaZnO₄, eV": {"HSE06": 684.02, "r²SCAN": 684.9, "PBEsol": 684.94}}, {"atom": "F247", "which": "added", "place": "1.4 Å into the amorphous SiO₂ from interface 2", "bonds_angstrom": {"Si159": 1.92, "In31": 2.188}, "bond_angles_degrees": [100], "iao_charge": -0.53, "F 1s binding energy from the valence edge of amorphous InGaZnO₄, eV": {"HSE06": 682.03, "r²SCAN": 682.94, "PBEsol": 683.1}}, {"atom": "Si162", "which": "bonded to the added F", "place": "3.4 Å into the amorphous SiO₂ from interface 2", "bonds_angstrom": {"O216": 1.592, "O114": 1.595, "O196": 1.597, "F246": 1.614}, "iao_charge": 1.89, "Si 2p shift, eV": {"HSE06": 0.01, "r²SCAN": 0.0, "PBEsol": -0.04}, "parts_of_PBEsol's_shift_eV": {"initial_state": -0.06, "final_state": 0.02}, "change_eV": {"HSE06": 1.12, "r²SCAN": 1.1, "PBEsol": 1.02}, "parts_of_PBEsol's_change_eV": {"initial_state": 0.83, "final_state": 0.19}}, {"atom": "O124", "which": "2.6 Å from the defect's centre", "place": "0.5 Å into the amorphous SiO₂ from interface 2", "bonds_angstrom": {"Si159": 1.666, "Zn43": 1.89, "In31": 2.085}, "bond_angles_degrees": [114, 114, 130], "iao_charge": -1.0, "O 1s shift, eV": {"HSE06": 0.57, "r²SCAN": 0.57, "PBEsol": 0.52}, "parts_of_PBEsol's_shift_eV": {"initial_state": -0.26, "final_state": 0.78}, "change_eV": {"HSE06": -0.5, "r²SCAN": -0.5, "PBEsol": -0.43}, "parts_of_PBEsol's_change_eV": {"initial_state": -0.46, "final_state": 0.03}}], "near_atoms_angstrom": {"F246": [-0.9, -0.21, -0.29], "Si162": [-0.01, 0.0, -1.62], "F247": [1.6, 0.63, 0.34], "In31": [0.44, -0.1, 2.05], "O216": [1.23, -0.98, -1.49], "O196": [0.41, 1.54, -1.72], "O198": [-0.18, 2.34, 0.76], "Si159": [2.34, -1.02, -0.29], "O124": [1.82, -1.44, 1.24], "Si175": [0.57, 2.76, -0.63], "O217": [-1.39, 0.82, 2.45], "O114": [-0.92, -0.48, -2.84], "Si141": [-1.53, 2.19, 1.59], "O101": [-0.95, -2.03, 2.32], "O240": [-2.73, 2.12, 0.55], "O201": [-1.73, -3.13, -0.15], "O112": [3.71, -0.16, -0.61], "O227": [1.48, 1.7, 3.04], "O206": [2.0, 3.28, -0.15], "In22": [2.72, 2.93, 1.75], "O92": [4.07, 1.09, 1.65]}, "PBEsol's initial-state changes of the near atoms' lines, with no hole, eV": {"Si162 2p": 0.83, "In31 3d": 0.25, "O216 1s": -0.01, "O196 1s": 0.27, "O198 1s": -0.17, "Si159 2p": 0.13, "O124 1s": -0.46, "Si175 2p": 0.16, "O217 1s": 0.27, "O114 1s": 0.27, "Si141 2p": 0.02, "O101 1s": -0.16, "O240 1s": -0.02, "O201 1s": 0.04, "O112 1s": -0.42, "O227 1s": 0.55, "O206 1s": -0.03, "In22 3d": 0.28, "O92 1s": 0.06}}], "agreement_of_the_functionals_on_the_changes": {"margin": 0.1, "all methods": {"on_each_atom's_sign": {"agree": 2, "disagree": 0}, "on_each_pair's_order": {"agree": 1, "disagree": 0}}, "r²SCAN against HSE06": {"on_each_atom's_sign": {"agree": 2, "disagree": 0}, "on_each_pair's_order": {"agree": 1, "disagree": 0}, "mean_difference": -0.01, "mean_absolute_difference_as_percent_of_the_mean_size": 1.2, "mean_absolute_difference_in_changes_between_atoms_as_percent_of_their_mean_size": 1.2}, "PBEsol against HSE06": {"on_each_atom's_sign": {"agree": 2, "disagree": 0}, "on_each_pair's_order": {"agree": 1, "disagree": 0}, "mean_difference": -0.015, "mean_absolute_difference_as_percent_of_the_mean_size": 10.5, "mean_absolute_difference_in_changes_between_atoms_as_percent_of_their_mean_size": 10.5}}, "median minutes for one hole on 32 CPUs, with each functional starting from the last one's orbitals": {"PBEsol": 6.5, "r²SCAN": 7.0, "HSE06": 70.6}, "run_times": ["single points of the ground state in VASP, in PBEsol, then r²SCAN, then HSE06, 2 runs (245 to 246 atoms): 4,567 to 5,320 s each on 32 vCPUs (AMD EPYC).", "single points with a core hole in VASP, in PBEsol, then r²SCAN, then HSE06, 15 runs (245 to 246 atoms): 3,062 to 6,455 s each on 32 vCPUs (AMD EPYC, Intel Xeon)."]}